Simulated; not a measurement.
{"step": "NiI2* → NiI* + I*", "face": "NiSi₂(111)", "about": "Part of a network of reactions for the thermal atomic layer deposition of NiSi2 on itself. The slab was cut from the crystal at rev-vdW-DF2's lattice (a = 5.437 Å), and is 10.9 Å thick, with its lowest 50% of atoms held and Si outermost. In rev-vdW-DF2 it had the lowest surface energy of 18 endings of 9 low-index faces that aren't polar, each in its smallest cell, at chemical potentials midway between those of the film's equilibria with its two neighbouring solids. In rev-vdW-DF2's tests of this slab with Cl, CO and an adatom, a finer k-mesh than the energies' moved an energy of adsorption by up to 0.02 eV (2.5%), a wider cell (where the site was the same) by 0.009 eV (1.1%), and more held layers by 0.01 eV (1.2%), where the percentages are of those energies' mean size.", "method": "Plane-wave PAW DFT in our DFT code. rev-vdW-DF2 made the structures and vibrations, from starts that learned potentials proposed, and r²SCAN+rVV10, optB88-vdW and RPBE are single points on those structures. optB88-vdW is close kin to rev-vdW-DF2, so their agreement shows little, and RPBE has no dispersion, so it binds large fragments too weakly. A star marks what is adsorbed. Each fragment is alone in its cell on a clean face, where a film that grows is crowded and rough. Energies are electronic, with no zero-point energy unless they say so. The slab is Ni36Si72, with its lowest 54 atoms held, in a cell of 1.15 nm² by 27.5 Å, with a dipole correction. Its k-mesh is 2×2 shifted for structures and 3×3 shifted for energies, which are extrapolated from a Gaussian smearing of 0.2 eV. Each energy had a search for lower electronic states. rev-vdW-DF2's also tested for a magnet, and the other methods have spin only where it found one. Wavenumbers are with the slab held still, so by the reduced mass the stretch of a bond to one of its atoms is too low, by up to about half where that atom is much the lighter. Reactants and products are each at their lowest found, and apart, from runs that aren't among those timed here. Atoms count as bonded within 1.22 times the sum of their covalent radii plus 0.1 Å, and hollows of different stacking aren't told apart.", "search": "The learned potential PET-MAD began 18 scans and 40 guesses with the bonds half made, and refined the lowest, which it also tried at 24 other places. Another learned potential climbed from 32 copies of the lowest tops. DFT tried 2 of the lowest paths, and a lower one may exist. Moves between sites and conformers are taken to be faster than the step. One calculator jumped between all these structures, which is the likely cause of any warning on its trajectory's energy.", "known_errors": ["Against 15 barriers of small molecules on Ru, Rh, Ir and NiAl, derived from measurements (three are those of functionals that match molecular beams, one of them RPBE), the mean absolute error was 0.41 eV (46% of the mean size) in rev-vdW-DF2, 0.50 (55%) in r²SCAN+rVV10, 0.35 (39%) in optB88-vdW and 0.16 (18%) in RPBE. On average rev-vdW-DF2 put the 7 from the gas 0.56 eV (77%) too low, the 5 splittings on the surface 0.29 eV (31%) too low and the 3 recombinations 0.28 eV (22%) too high. In rev-vdW-DF2, 29 differences between them of over 0.2 eV (0.87 on average) were 58% off, and 86% had the right sign. So rev-vdW-DF2 missed our pass mark (0.2 eV and 25%, with differences under 50% off and 85% right in sign). RPBE met it. Trends between faces are barely tested. No measured case had a halogen, a precursor or a large ligand, or was on Mo or a silicide.", "In all 26 whole reactions that were checked against tabulated enthalpies (of metal halides, carbonyls and RuO₄), all four methods put the way from the gaseous precursor to the film too far uphill, by a mean 1.6 to 1.9 eV a molecule (47% to 57% of the mean size). Their spread doesn't show this error, and how it's shared among the steps is unknown.", "A random 162 steps were searched again on PET-MAD alone, about three times as hard and from another seed. In rev-vdW-DF2 its top was over 0.1 eV lower (about 14% of a typical barrier) in 24, and that much higher in 11. Only 10 of the lower ones were converged saddles that lead to the products, and those were at most 0.5 eV lower.", "As a test of the program alone, VASP made r²SCAN+rVV10 single points on the same structures for 1099 steps of smaller fragments without spin. Its barriers differed from our DFT code's by a mean 0.004 eV (0.6% of their mean size), and by at most 0.03."], "outcome": "The top is a saddle that was converged on DFT's forces, with a negative curvature along its mode. DFT relaxations from its two sides gave the structures before and after it. Those could stop at 0.05 eV/Å, so either may be a shelf and no true minimum.", "top_above_the_reactants_eV": {"rev-vdW-DF2": 0.22, "r²SCAN+rVV10": 0.17, "optB88-vdW": 0.22, "RPBE": 0.19, "range": "0.05 eV, 25% of their mean size (0.05 eV without RPBE)"}, "reaction_energy_eV": {"rev-vdW-DF2": -0.42, "r²SCAN+rVV10": -0.58, "optB88-vdW": -0.36, "RPBE": -0.5, "range": "0.22 eV, 47% of their mean size (0.22 eV without RPBE)", "signs": "agree"}, "rates": {"about": "By transition-state theory, at kT/h over the highest in free energy of the top and the two sides, with no tunnelling, diffusion or count of equivalent paths. Where two fragments meet, a constant is per site, and is to be multiplied by both coverages. The adsorbate's atoms vibrate harmonically on a rigid slab, with imaginary modes and those under 50 cm⁻¹ raised to that, which understates the entropy of what is loosely bound.", "°C": [200, 300, 400], "forward": {"rev-vdW-DF2_zero_point_change_to_the_top_eV": -0.01, "rev-vdW-DF2_prefactor_over_the_top_at_300_°C_per_s": "2.6e+12", "log10_rate_constant_per_s": {"rev-vdW-DF2": [10.2, 10.6, 10.9], "r²SCAN+rVV10": [10.7, 11.0, 11.2], "optB88-vdW": [10.1, 10.5, 10.8], "RPBE": [10.5, 10.8, 11.1], "range": [0.6, 0.5, 0.4], "range_without_RPBE": [0.6, 0.5, 0.4]}}, "backward": {"rev-vdW-DF2_zero_point_change_to_the_top_eV": -0.01, "rev-vdW-DF2_prefactor_over_the_top_at_300_°C_per_s": "3.6e+12", "log10_rate_constant_per_s": {"rev-vdW-DF2": [5.8, 7.0, 7.9], "r²SCAN+rVV10": [4.7, 6.1, 7.1], "optB88-vdW": [6.5, 7.6, 8.3], "RPBE": [5.4, 6.6, 7.5], "range": [1.8, 1.5, 1.2], "range_without_RPBE": [1.8, 1.5, 1.2]}}}, "in_rev-vdW-DF2": {"apart": {"NiI2*": "Ni to 1 Ni and 2 Si; I to 1 Si (×2)", "NiI*": "Ni to 3 Ni and 4 Si; I to 1 Si", "I*": "I to 1 Si"}, "along_the_path": {"before": {"eV_against_the_top_on_the_structures_mesh": -0.24, "parting_Ni1–I2_Å": 2.58, "bonded": "Ni to 1 Ni and 2 Si; I to 1 Si (×2)"}, "top": {"eV_against_the_top_on_the_structures_mesh": 0.0, "parting_Ni1–I2_Å": 3.33, "bonded": "Ni to 1 Ni and 3 Si; I to 1 Si (×2)"}, "after": {"eV_against_the_top_on_the_structures_mesh": -0.71, "parting_Ni1–I2_Å": 4.76, "bonded": "Ni to 3 Ni and 4 Si; I to 1 Si (×2)"}}, "at_the_top": {"bonds_to_the_slab_Å": {"Ni1–Si(s)": [2.26, 2.26, 2.78], "Ni1–Ni(s)": [2.48], "I2–Si(s)": [2.55], "I3–Si(s)": [2.72]}, "own_bonds_Å": {"Ni1–I3": 2.52}, "bader_charge_e": -0.74, "bader_charges_e": {"Ni1": -0.04, "I2": -0.41, "I3": -0.29}, "work_function_eV": {"clean": 4.74, "with_it": 4.93}, "d_band_centre_of_the_bonded_atoms_when_clean_eV": -2.67, "largest_move_of_a_slab_atom_Å": 0.12, "wavenumbers_cm-1": "79i 26 30 35 71 108 121 166 225", "structure_Å": "Ni1 0.00 0.00 1.23; I2 -2.66 -1.53 2.54; I3 1.84 1.05 2.60; Si(s) 0.75 0.42 -1.42; Ni(s) -1.19 -0.69 -0.84; Si(s) 0.71 -1.81 0.06; Si(s) -1.21 1.51 0.06; Si(s) -3.08 -1.79 0.04; Si(s) 2.63 1.50 0.03"}}, "run_times": ["a search for a fragment's poses with the learned potential PET-MAD (111 atoms): 632 s on 16 vCPUs (AMD EPYC).", "a search for a step's saddles with the learned potential PET-MAD (111 atoms): 1,073 s on 16 vCPUs (AMD EPYC).", "rev-vdW-DF2 search for a saddle and its ends in our DFT code, with the learned potential PET-MAD choosing the steps (111 atoms): 813 s on 16 vCPUs (AMD EPYC).", "rev-vdW-DF2 relaxation of a slab in our DFT code (108 atoms): 33 s on 16 vCPUs (AMD EPYC).", "rev-vdW-DF2 single point on a slab in our DFT code, with a search for lower electronic states, 3 runs (108 to 111 atoms): 26 to 305 s each on 16 vCPUs (AMD EPYC).", "r²SCAN+rVV10 single point on a slab in our DFT code, with a search for lower electronic states, 2 runs (108 to 111 atoms): 128 to 435 s each on 16 vCPUs (AMD EPYC).", "optB88-vdW single point on a slab in our DFT code, with a search for lower electronic states, 2 runs (108 to 111 atoms): 47 to 59 s each on 16 vCPUs (AMD EPYC).", "RPBE single point on a slab in our DFT code, with a search for lower electronic states, 2 runs (108 to 111 atoms): 45 to 109 s each on 16 vCPUs (AMD EPYC, Intel Xeon).", "searches for saddles and their ends with a learned potential, and not DFT (111 atoms): 6 s on one shared H100.", "rev-vdW-DF2 force constants of an adsorbate by finite differences in our DFT code (111 atoms): 240 s on 16 vCPUs (AMD EPYC)."]}